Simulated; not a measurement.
{"formula": "Mg3In4Sn4", "space_group": "C2/m", "property": "orbital make-up of the electronic states", "method": {"name": "r²SCAN, with Löwdin's projections of the states", "program": "our DFT code", "known_error": "In our tests on 61 crystals, our DFT code and VASP agreed within 0.05 eV on a centre and 1 point on a share nine times in ten, but another choice of orbitals often changes a share by 10 to 60% of itself, and typically moves a centre by 0.1 eV, or by 0.3 for an early metal's d and 0.7 for a metal's p."}, "notes": ["Our DFT code projects the states on free atoms' orbitals, made orthogonal by Löwdin's method, and our own script averages over energy, so counts and shares are approximate.", "A shell's centre is the mean energy of the middle 80% of its filled states, over all its element's atoms, and its marks are the means around their 10% and 90% points. Its count includes its share of the bonds, so a formally empty shell has one too.", "Energies are from the Fermi level, and states are counted down to −17 eV. A shell may have gaps between its marks, so its centre is a mean and needn't be a level. Weight in a distant band can pull a mark far out, and the centre too.", "Densities of states are of both spins, and are converged to about 5%, except beside narrow peaks and in dips. Those at the Fermi level are averaged over about 0.1 eV, so beside a steep edge they take in its tail.", "The rest of the states lies in shells that aren't named, such as most elements' outer s, or in no orbital, as between the atoms. Most metals' empty p shells aren't projected on, so their neighbours' counts and shares take in part of that weight.", "These states are calculated without spin–orbit coupling, which would split In 5p and Sn 5p.", "The remaining notes are on the crystal's structure and ground state.", "The crystal's structure is within 0.1 Å of space group Immm.", "r²SCAN puts grey tin, the reference for Sn, about 0.1 eV per atom too far below white tin, the metal (against the real difference in Mehl et al., arXiv:2010.07168). So a metal's formation energy can be about 0.1 eV too high for each Sn atom, as our fit to measured intermetallics also finds, with a wide scatter. That changes its energy above the hull only where elemental Sn is a competing phase."], "structure": {"cell": {"a": 41.503, "b": 4.327, "c": 3.123, "beta": 94.2}, "sites": [["Mg", "2a", 0, 0, 0], ["Mg", "4i", 0.3661, 0, 0.8676], ["In", "4i", 0.0924, 0, 0.5912], ["In", "4i", 0.2736, 0, 0.2759], ["Sn", "4i", 0.1729, 0, 0.6703], ["Sn", "4i", 0.4603, 0, 0.4613]], "relaxed_in": "r²SCAN", "starting_structure": "a calculated one from the Alexandria database"}, "values": {"filled_shells": {"In 5s": {"electrons_per_atom": 1.3, "centre_eV": -5.02, "lower_mark_eV": -8.4, "upper_mark_eV": -1.3}, "In 5p": {"electrons_per_atom": 2.0, "centre_eV": -3.3, "lower_mark_eV": -8.0, "upper_mark_eV": -0.6}, "Sn 5s": {"electrons_per_atom": 1.6, "centre_eV": -7.04, "lower_mark_eV": -9.6, "upper_mark_eV": -2.3}, "Sn 5p": {"electrons_per_atom": 2.9, "centre_eV": -2.84, "lower_mark_eV": -7.0, "upper_mark_eV": -0.6}}, "states_at_the_fermi_level_per_eV_per_atom": 0.38, "mean_states_per_eV_per_atom_in_ranges_from_the_fermi_level": {"−1.5 to 0 eV": 0.45, "−0.3 to 0 eV": 0.4, "0 to 0.3 eV": 0.36, "0 to 1.5 eV": 0.42}, "shares_at_the_fermi_level_percent": {"Sn 5p": 44, "In 5p": 31, "In 5s": 9, "Sn 5s": 6, "the rest": 10}, "states_at_the_fermi_level_per_eV_per_atom_of_its_element": {"In 5s": 0.094, "In 5p": 0.32, "Sn 5s": 0.063, "Sn 5p": 0.46}}, "ground_state": {"method": "r²SCAN", "program": "our DFT code", "energy_above_hull_meV_per_atom": 79, "magnetic_order": "none"}, "notes_on_the_results": {"notes": ["Within 1.5 eV of the Fermi level the density of states, per eV and atom and averaged over about 0.1 eV, is highest (0.49) at −1.30 eV. Within 1.5 eV of the Fermi level it is lowest (0.37) at +0.25 eV.", "The remaining notes are on the crystal's structure and ground state.", "The crystal's relaxation began in space group P-1 with 11 atoms in the primitive cell, and ended within 0.03 Å of the higher symmetry of space group C2/m."]}, "run_times": {"this_property": ["Our DFT code, r²SCAN single point with density of states (11 atoms, 264 k-points, 1,260-point k-mesh for the density of states): 92 s on 16 vCPUs (AMD EPYC)."]}}